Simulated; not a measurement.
{"formula": "Er2Ge2O7", "space_group": "P4_12_12", "property": "point defect", "of": {"defect": "Sb on Ge's site"}, "method": {"name": "DD-RSH-CAM supercell at one k-point, with the atoms held where r²SCAN left them after a search in PBEsol, and corrected for its size", "program": "VASP 6.6.1, with our DFT code for the band gap and the permittivities, and pydefect 0.10.1 for the correction", "known_error": "Seventeen donors' levels were 0.19 eV from measured ones on average, but the six deeper than 0.1 eV were 0.4 off and the worst 1.7."}, "notes": ["Charges from +1 to −1 were calculated, in a supercell of 88 atoms whose images lie 9.6 Å apart. There, at one mean-value k-point, away from Γ, VASP relaxed twelve defect structures with PBEsol, and then, with r²SCAN, the best at each charge that the defect held. A relaxation stops, often at its first step in the second functional, once it is predicted to gain under 4 meV more in the first or 8 meV in the second, and that gain is counted. One that runs out of steps may have up to 50 meV left. The size correction (after Kumagai and Oba) uses a static permittivity of 10.1 to 11.7 by axis.", "Only the nearest neighbours are listed, so longer bonds may be left out.", "The remaining notes are on the crystal's structure and ground state.", "A real form can lie above another if it is made at high pressure or temperature. DFT can also misrank two forms, as r²SCAN puts rutile above anatase, and hcp Co above bcc.", "Er is calculated as trivalent, with its 4f electrons held in the core, so their moment and levels are left out. Its PAW file is pslibrary's, regenerated with an added f projector that was set by agreement with VASP.", "The gap in r²SCAN is usually too narrow, but the 4f levels that are left out, above all Pr's and Tb's, can really lie inside a wide gap, and make the real one narrower still."], "caution": "Some of these results are doubtful; see the notes after them.", "values": {"host_band_gap_eV": 7.56, "stable_charges": [1, 0, -1], "transition_levels": [{"charges": "+1/0", "above_valence_band_eV": 5.33, "below_conduction_band_eV": 2.22}, {"charges": "0/-1", "above_valence_band_eV": 5.37, "below_conduction_band_eV": 2.19}]}, "structure": {"cell": {"a": 6.754, "c": 12.304}, "sites": [["Er", "8b", 0.1265, 0.3546, 0.1145], ["Ge", "8b", 0.1005, 0.151, 0.6315], ["O", "4a", 0.8041, 0.8041, 0], ["O", "8b", 0.0342, 0.0778, 0.872], ["O", "8b", 0.0645, 0.6623, 0.179], ["O", "8b", 0.1432, 0.3192, 0.2942]], "relaxed_in": "r²SCAN", "starting_structure": "a measured one from the Crystallography Open Database"}, "ground_state": {"method": "r²SCAN", "program": "our DFT code", "energy_above_hull_meV_per_atom": 16, "magnetic_order_without_4f_moments": "none"}, "notes_on_the_results": {"notes": ["VASP then ran DD-RSH-CAM on three of the defect's structures and on the perfect cell, with the atoms held. Those are the states that were stable in r²SCAN or might become so, and the hybrid hasn't tested any other charge. The valence-band top is the perfect cell's highest level, moved by r²SCAN's step from its k-point to the true top, and the gap of 7.6 eV is DD-RSH-CAM's by our DFT code. The 4f electrons of Er are held in the core, so any band edge, level or trapping that they would bring is left out. DD-RSH-CAM's share of exact exchange falls from 100% at short range to 29% at long range, which is the inverse of the crystal's electronic permittivity, and is half way between at 0.3 Å.", "As the Fermi level rises through the gap, the defect's charge goes from +1 to 0, then −1. (+1/0) lies 5.33 eV above the valence-band top and 2.22 eV below the conduction-band bottom. (0/−1) lies 5.37 eV above the valence-band top and 2.19 eV below the conduction-band bottom.", "Counting from the valence-band top, the study from r²SCAN's energies, in HSE06's gap of 5.8 eV, has (+1/−1) at 3.65 eV. That puts (+1/−1) 2.12 eV below HSE06's conduction-band bottom.", "At a charge of +1, it has 5 O at 1.86 to 2.21 Å, where Ge had 4 O at 1.74 to 1.78 Å, and lies 0.3 Å off the site. At a charge of 0, with one unpaired electron and 81% of the atoms' spin on one Sb and two O, it has 4 O at 1.97 Å, where Ge had 4 O at 1.74 to 1.78 Å, and lies 0.4 Å off the site. At a charge of −1, it has 3 O at 1.94 to 1.98 Å, where Ge had 4 O at 1.74 to 1.78 Å (of which 1 O is now 2.93 Å away), and lies 0.4 Å off the site, and one O atom has moved 1.6 Å away from the defect's site.", "At a charge of −1, DD-RSH-CAM leaves a force of 1.7 eV/Å, net of any in the perfect cell, on an atom, so that state might gain up to some tenths of an eV by relaxing.", "The charge 0 is stable by only 0.02 eV, which is within this method's error, so it may not be stable at all. In our tests on nine oxides of Zn, Cd or main-group metals, DD-RSH-CAM's gap was always wider than the measured one, by 0.7 eV on average. So this gap may be too wide, and levels may lie nearer one edge or both than is given.", "The remaining notes are on the crystal's structure and ground state.", "The crystal lies 16 meV per atom above another structure of this formula, one built by analogy with a form of Ho₂Ge₂O₇, in space group Fd-3m."]}, "run_times": {"this_property": ["Our DFT code, r²SCAN DFPT permittivity and Born charges with their ground state (44 atoms, 16 k-points, 72-point k-mesh for the field's response in a reduced basis): 13 min on 16 vCPUs (Intel Xeon).", "Our DFT code, RPA@r²SCAN dielectric matrix at one q-point with its ground state (44 atoms, 2 k-points, 2,341 empty bands, 100 eV screening cutoff): 3.9 min on 16 vCPUs (Intel Xeon).", "Our DFT code, DD-RSH-CAM single point (44 atoms, 8 k-points): 2.9 min on 16 vCPUs (Intel Xeon).", "Our DFT code, r²SCAN single point (44 atoms, 16 k-points): 27 s on 4 vCPUs (Intel Xeon).", "Our DFT code, HSE06 single point (44 atoms, 8 k-points): 1.7 min on 16 vCPUs (Intel Xeon).", "Our DFT code, r²SCAN single point with band energies (44 atoms, 75 k-points, bands at 4 k-points): 20 s on 16 vCPUs (Intel Xeon).", "Our DFT code, r²SCAN DFPT Γ-point phonons, permittivity and Born charges with their ground state (44 atoms, 16 k-points, 72-point k-mesh for the field's response in a reduced basis): 38 min on 16 vCPUs (Intel Xeon).", "pydefect, finite-size charge corrections, 13 runs: 2 to 3 s each on 4 vCPUs (AMD EPYC), summing to 31 s.", "Its runs, timed or not, include those on the perfect crystal, and the semilocal search for the defect's structures."]}}